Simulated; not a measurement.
{"formula": "MoO(PO4)", "space_group": "Cc", "property": "lattice thermal conductivity", "of": {"temperature_K": 300}, "method": {"name": "the phonons' Boltzmann equation with three-phonon, four-phonon and isotope scattering but none by spins, and wave-like tunnelling between branches, on forces from r²SCAN+U", "program": "The DFT code, phono3py 4.13 and FourPhonon 1.3, with our own scripts for the force constants", "known_error": "In our test of r²SCAN near 300 K on 44 crystals that are bonded in three dimensions, it lay typically 13% above single crystals' measured values and 50% above polycrystals', and one in ten was off by a factor of 2. None of those was a metal or a magnet, or held hydrogen."}, "notes": ["The crystal is taken as perfectly ordered, and any mixing of its elements on one kind of site, as in a solid solution, would usually lower the conductivity, and greatly if their masses differ widely.", "The conductivity is a mean over directions, for the perfect lattice as it is at 0 K, whether or not that survives to this temperature.", "The force constants were fitted to the forces in 70 randomly displaced supercells, with Born charges found by perturbation theory with PBEsol+U, on the crystal as relaxed in that, with a U of 4.38 eV on Mo.", "The forces are those of the antiferromagnetic state that was calculated, at 0 K. Heat that the spins carry is left out, and so is their scattering of phonons. That scattering would lower the lattice's part, above all where the spins are disordered. In our test at 300 K, MnF₂, MnO and MnTe, and NiO and Fe₂O₃ with a U, came out at 0.7 to 1.4 times their measured conductivities, but Cr₂O₃ at 3.4 times.", "The strongest bonds set the cubic forces' share, which says little of a loosely held atom.", "The carriers' medians are weighted by the heat that each mode carries, and that of the free path needn't be the product of the other two. These medians follow whichever modes still carry the heat, so more scattering can raise them.", "The carriers' speed along a direction is only its part that way, and the figures that name no direction are of the mean.", "Branches are counted from the lowest at each wavevector.", "The phonons' mesh has 686 wavevectors, and a listed mode's share of the heat is that of all its equivalent wavevectors together. The modes nearest Γ also stand for the longer waves that the mesh misses, so their shares, and those of the lowest frequencies, depend on the mesh. The four-phonon rates are sampled at random, so the lifetime and share of a mode that is scattered mostly that way can be far off.", "Tunnelling between branches is in the conductivity, and is left out of the shares of the heat and of the medians.", "The grains' walls are taken to scatter every phonon. The values by axis within one grain have the bulk crystal's tunnelling.", "An element's sites are numbered in the order in which the structure lists them.", "The heat capacity and the diffusivity too are the vibrations' alone.", "Wavevectors q are in the reciprocal axes of the conventional cell.", "The remaining notes are on the crystal's structure and ground state.", "The gap in r²SCAN+U may be too narrow, but a U on Mo or W can also open a gap in a crystal that is really a metal.", "r²SCAN+U can choose the wrong magnetic order, or give one to a crystal that really has none.", "A U can give moments to a compound with one d electron that really has none, as it does the metal SrVO₃, and VO₂, whose ions really pair."], "caution": "The crystal's structure or ground state is in some doubt; see the notes after the results.", "structure": {"cell": {"a": 7.456, "b": 7.125, "c": 7.38, "beta": 117.78}, "sites": [["Mo", "4a", 0, 0.2311, 0], ["P", "4a", 0.2071, 0.3667, 0.7092], ["O", "4a", 0.0513, 0.4933, 0.5417], ["O", "4a", 0.1019, 0.2342, 0.7935], ["O", "4a", 0.2131, 0.1681, 0.212], ["O", "4a", 0.3104, 0.2391, 0.6181], ["O", "4a", 0.3667, 0.4866, 0.8818]], "relaxed_in": "r²SCAN+U (U = 2.7 eV on Mo)", "starting_structure": "a calculated one from the Materials Project"}, "values": {"conductivity_W_per_m_K": 5.3, "conductivity_by_axis_W_per_m_K": {"a": 7.3, "b": 3.4, "c": 6.4}, "principal_conductivities_W_per_m_K": [3.4, 4.8, 7.6], "isotopically_pure_conductivity_W_per_m_K": 5.3, "conductivity_in_100_nm_grains_W_per_m_K": 3.7, "conductivity_by_axis_within_one_100_nm_grain_W_per_m_K": {"a": 4.9, "b": 2.4, "c": 4.3}, "frequency_below_which_heat_is_carried_in_100_nm_grains_cm-1": {"50%": 75, "90%": 262}, "percent_of_heat_by_the_lowest_three_branches_in_100_nm_grains": 72, "lattice_thermal_diffusivity_mm2_per_s": 2.4, "isochoric_heat_capacity_MJ_per_m3_K": 2.19, "heat_carriers": {"median_free_path_nm": 33, "median_speed_km_per_s": 3.1, "median_lifetime_ps": 9.2, "percent_of_heat_capacity_that_carries_half_the_heat": 0.89}, "heat_carriers_along_the_best_direction": {"median_speed_km_per_s": 3.0, "median_lifetime_ps": 12, "percent_of_heat_capacity_that_carries_half_the_heat": 0.41}, "heat_carriers_along_the_worst_direction": {"median_speed_km_per_s": 2.1, "median_lifetime_ps": 9.5, "percent_of_heat_capacity_that_carries_half_the_heat": 0.51}, "frequency_below_which_heat_is_carried_cm-1": {"50%": 67, "90%": 186}, "percent_of_heat_by_frequency_cm-1": {"0 to 50": 36, "50 to 100": 41, "100 to 150": 9, "150 to 200": 5, "200 to 250": 2, "250 to 300": 2, "300 to 350": 2, "over 350": 4}, "percent_of_heat_by_branch": {"1": 25, "2": 29, "3": 27, "4": 3, "5": 2, "6": 2, "7 to 42": 13}, "modes_that_carry_the_most_heat": [{"branch": 3, "at": "q = (1/7, 0, −1/7)", "equivalent_wavevectors": 2, "frequency_cm-1": 67, "speed_km_per_s": 8.2, "lifetime_ps": 18, "percent_of_heat": 3.1}, {"branch": 3, "at": "q = (1/7, 1/7, −1/7)", "equivalent_wavevectors": 4, "frequency_cm-1": 71, "speed_km_per_s": 7.4, "lifetime_ps": 12, "percent_of_heat": 2.8}, {"branch": 2, "at": "q = (1/7, 0, −1/7)", "equivalent_wavevectors": 2, "frequency_cm-1": 24, "speed_km_per_s": 3.2, "lifetime_ps": 100, "percent_of_heat": 2.7}, {"branch": 3, "at": "q = (1/7, 0, 0)", "equivalent_wavevectors": 2, "frequency_cm-1": 46, "speed_km_per_s": 6.7, "lifetime_ps": 20, "percent_of_heat": 2.2}, {"branch": 3, "at": "q = (0, 1/7, 1/7)", "equivalent_wavevectors": 4, "frequency_cm-1": 48, "speed_km_per_s": 5.7, "lifetime_ps": 16, "percent_of_heat": 2.2}, {"branch": 3, "at": "q = (1/7, 1/7, 0)", "equivalent_wavevectors": 4, "frequency_cm-1": 55, "speed_km_per_s": 5.9, "lifetime_ps": 15, "percent_of_heat": 2.1}, {"branch": 2, "at": "q = (1/7, 1/7, −1/7)", "equivalent_wavevectors": 4, "frequency_cm-1": 34, "speed_km_per_s": 3.3, "lifetime_ps": 41, "percent_of_heat": 2.0}, {"branch": 2, "at": "q = (0, 1/7, 0)", "equivalent_wavevectors": 2, "frequency_cm-1": 22, "speed_km_per_s": 3.3, "lifetime_ps": 68, "percent_of_heat": 1.9}], "heat_capacity_weighted_anharmonic_linewidth_percent_of_frequency": 1.7, "cubic_forces_at_classical_thermal_displacements_percent_of_harmonic": 13, "four_phonon_percent_of_heat_carrying_phonons_scattering": 16, "tunnelling_percent_of_conductivity": 5}, "ground_state": {"method": "r²SCAN+U", "program": "dft", "energy_above_hull_meV_per_atom": 6, "magnetic_order": "antiferromagnetic"}, "notes_on_the_results": {"notes": ["The direction of the lowest principal value lies along b.", "The conductivity would be 20% higher without four-phonon scattering, and unchanged in the relaxation-time approximation.", "Our own correction for the longest sound waves, which phono3py's mesh samples poorly, gives 14% of the conductivity.", "Tunnelling isn't calculated again for the mean values without four-phonon scattering, with one isotope of each element and in grains, but is held at 0.27 W/(m K).", "By the fitted force constants, the lowest optical mode at Γ is 109 cm⁻¹, with 87% of its kinetic energy on O (23% on O1 and 22% on O5) and 11% on P; and the lowest mode of the waves that double the cell, at q = (1/2, 1/2, 1/2), is 55 cm⁻¹, with 56% of its kinetic energy on Mo and 38% on O.", "A separate calculation of its harmonic spectrum, by frozen waves, found no imaginary mode at its own wavevectors.", "The remaining notes are on the crystal's structure and ground state.", "The crystal lies 6 meV per atom above another structure of this formula, one from the Materials Project in space group P4/n."]}, "run_times": {"this_property": ["Drawing of randomly displaced supercells: 3 s on 4 vCPUs (AMD EPYC).", "r²SCAN+U single point, 5 runs (spin-polarised): from 4 s (84 atoms, 2×2×2 k-mesh) to 6 s (140 atoms, 9 k-points) on one H100 GPU, summing to 26 s.", "r²SCAN+U single point, 29 runs (spin-polarised): from 90 s (84 atoms, 2×2×2 k-mesh) to 14 min (84 atoms, 12 k-points) on 4 vCPUs, summing to 1.7 h.", "r²SCAN+U single point, 40 runs (spin-polarised): from 36 s (84 atoms, 2×2×2 k-mesh) to 2.8 min (140 atoms, 2×2×2 k-mesh) on 16 vCPUs, summing to 64 min.", "PBEsol+U single point, 3 runs (28 atoms, spin-polarised): from 39 s (36 k-points) to 80 s (5×5×5 k-mesh) on 4 vCPUs (Intel Xeon), summing to 2.8 min.", "PBEsol+U search for the lowest filling of the orbitals (28 atoms, 8 k-points, spin-polarised, light settings): 59 s on 4 vCPUs (Intel Xeon 6975P-C).", "PBEsol+U relaxation (28 atoms, 36 k-points, spin-polarised, 7 steps): 29 s on 16 vCPUs (AMD EPYC).", "PBEsol+U single point with band energies, 2 runs (28 atoms, 5×5×5 k-mesh, spin-polarised): 1.8 min (bands at 20 k-points) and 4.9 min (bands at 76 k-points) on 4 vCPUs (Intel Xeon).", "PBEsol+U DFPT permittivity and Born charges with their ground state (28 atoms, 48 k-points, 96-point k-mesh for the field's response in a reduced basis, spin-polarised): 7.0 min on 16 vCPUs (Intel Xeon).", "phono3py and FourPhonon, phonon Boltzmann transport with three-phonon scattering and randomly sampled four-phonon processes, after a fit of force constants to given forces (14 atoms, 686 three-phonon q-points): 10 min on 16 vCPUs (AMD EPYC).", "Together these used 29 vCPU-hours and 26 s of an H100."]}}